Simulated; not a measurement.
{"material": "amorphous ZrO₂ on InP", "family": "amorphous insulators on silicon, germanium and other cubic channels", "design": {"channel": "InP", "host": "Zr", "guest": null, "share": 0.3, "nitrogen": 0}, "what": "one periodic stack of amorphous ZrO₂ and InP(001), with two interfaces", "formula": "In48Zr46O104P40", "method": "A stack is periodic, with two abrupt interfaces on InP(001), and has no native oxide, interlayer, hydrogen or fixed charge. Both of the channel's faces end in In. The insulator has just enough extra anions to take the electrons of the faces' cut bonds. The insulator was melted and quenched between the faces by the learned potential PET-MAD, with every mass set to 25 u, under restraints that keep the channel whole, its back bonds free of anions, the anions apart and the film unpolarised. Then r²SCAN relaxed it for up to about eight steps at one k-point, with the channel's inner planes held, and lined up the two sides by the potentials at their atoms. The insulator's edges are medians over 6 cells of the glass alone, which PET-MAD quenched and r²SCAN relaxed. They are from PBE0 with 1/ε∞ of exact exchange, in one snapshot of PET-MAD's zero-point and 300 K vibrations. The channel's edges are HSE06's at r²SCAN's lattice, with the valence edge raised as spin–orbit coupling raises r²SCAN's. The code is our DFT code, but for the channel's lattice and spin–orbit shift and the glass's ε∞, which are VASP's.", "check_against_measurements": {"summary": "This method failed its check, against internal photoemission from one group on 12 channels and photoemission from seven groups on silicon. Between channels, a change in the insulator's conduction edge over the channel's valence edge was 0.68 eV off (root mean square), where 0.5 was allowed and predicting no change gives 0.70. A change of insulator was 0.69 eV off for electrons, against 0.64, and 0.87 for holes, against 0.92. Without silica, both were about twice as far off as predicting no change. Against internal photoemission, the conduction edges of insulators other than silica lay 0.5 eV too low on silicon, on average, and 0.5 eV too high on germanium. Barriers for holes were 0.7 eV too high on average, and Al₂O₃'s and HfO₂'s on silicon 0.9 to 2.3 eV too high. Nine of the alloy channels weren't compared, SiGe among them. The channel's gap, which the barrier for electrons subtracts, is unchecked, as are the density, the permittivity and the bonds.", "properties": {}}, "caveats": ["The potential feels no long-range field, and it sets where the ions near the interface end up, and so the interface's dipole. Melting eight pairs again in r²SCAN moved their mean barriers by up to 0.7 eV, and the standard errors leave that out.", "A stack has a gap if r²SCAN gives it over 0.3 eV at its one k-point. The others are averaged in, and the mean is unsound if they are the majority.", "By our own rule, a cell is partly crystallised if its cations' strongest Bragg peak is over half a perfect crystal's. Glassy ones have 0.15 to 0.4 of it, and some lie between.", "The hybrid's gaps of these glasses can miss those of real films by about 2 eV either way. Silica's is 9.9 eV against a measured 8.9 (Afanas'ev and Stesmans, 2000)."], "this_stack": {"electron_barrier_ev": 2.036, "hole_barrier_ev": 2.082, "r2scan_gap_at_one_k_point_ev": 1.541}, "mean_of_all_stacks": {"electron_barrier_ev": 2.071, "hole_barrier_ev": 2.048, "percent_with_a_gap": 100.0}, "partly_crystallised": false, "strongest_bragg_peak_of_the_cations": 0.2, "mean_atom_of_the_channel_faces": {"bonds_to_insulator_anions": 2.25, "bonds_to_insulator_cations": 0.062, "bonds_along_the_face": 0.0, "share_with_under_four_bonds": 0.0}, "largest_force_left_ev_angstrom": 0.084, "quench_ps": 13.8, "structure_from_learned_potential": {"lattice_angstrom": [[11.81, 0.0, 0.0], [0.0, 11.81, 0.0], [0.0, 0.0, 31.836]], "sites_fractional": [["In", 0.9695, 0.9896, 0.4703], ["In", 0.2762, 0.2777, 0.4772], ["In", 0.0104, 0.511, 0.448], ["In", 0.2435, 0.7497, 0.4521], ["In", 0.51, 0.0003, 0.4668], ["In", 0.7123, 0.2311, 0.4721], ["In", 0.4874, 0.4972, 0.484], ["In", 0.7604, 0.7404, 0.4631], ["P", 0.1395, 0.3642, 0.4193], ["P", 0.3769, 0.1297, 0.4244], ["P", 0.1171, 0.8959, 0.4188], ["P", 0.384, 0.6163, 0.4201], ["P", 0.6087, 0.3783, 0.4261], ["P", 0.8619, 0.129, 0.423], ["P", 0.625, 0.8691, 0.4198], ["P", 0.8695, 0.6277, 0.4093], ["In", 0.9982, 0.2452, 0.3737], ["In", 0.2545, 0.0106, 0.3731], ["In", 0.0047, 0.7579, 0.3704], ["In", 0.2538, 0.5001, 0.3716], ["In", 0.4981, 0.2506, 0.3738], ["In", 0.7488, 0.9991, 0.3726], ["In", 0.5001, 0.7475, 0.3719], ["In", 0.7381, 0.4915, 0.3724], ["P", 0.125, 0.125, 0.3246], ["P", 0.375, 0.375, 0.3246], ["P", 0.125, 0.625, 0.3246], ["P", 0.375, 0.875, 0.3246], ["P", 0.625, 0.125, 0.3246], ["P", 0.875, 0.375, 0.3246], ["P", 0.625, 0.625, 0.3246], ["P", 0.875, 0.875, 0.3246], ["In", 0.0, 0.0, 0.2782], ["In", 0.25, 0.25, 0.2782], ["In", 0.0, 0.5, 0.2782], ["In", 0.25, 0.75, 0.2782], ["In", 0.5, 0.0, 0.2782], ["In", 0.75, 0.25, 0.2782], ["In", 0.5, 0.5, 0.2782], ["In", 0.75, 0.75, 0.2782], ["P", 0.125, 0.375, 0.2318], ["P", 0.375, 0.125, 0.2318], ["P", 0.125, 0.875, 0.2318], ["P", 0.375, 0.625, 0.2318], ["P", 0.625, 0.375, 0.2318], ["P", 0.875, 0.125, 0.2318], ["P", 0.625, 0.875, 0.2318], ["P", 0.875, 0.625, 0.2318], ["In", 0.0, 0.25, 0.1855], ["In", 0.25, 0.0, 0.1855], ["In", 0.0, 0.75, 0.1855], ["In", 0.25, 0.5, 0.1855], ["In", 0.5, 0.25, 0.1855], ["In", 0.75, 0.0, 0.1855], ["In", 0.5, 0.75, 0.1855], ["In", 0.75, 0.5, 0.1855], ["P", 0.125, 0.125, 0.1391], ["P", 0.375, 0.375, 0.1391], ["P", 0.125, 0.625, 0.1391], ["P", 0.375, 0.875, 0.1391], ["P", 0.625, 0.125, 0.1391], ["P", 0.875, 0.375, 0.1391], ["P", 0.625, 0.625, 0.1391], ["P", 0.875, 0.875, 0.1391], ["In", 0.0092, 0.9936, 0.0917], ["In", 0.2542, 0.2461, 0.0919], ["In", 0.0001, 0.5011, 0.0938], ["In", 0.2547, 0.7467, 0.0922], ["In", 0.508, 0.9972, 0.092], ["In", 0.7504, 0.2488, 0.0914], ["In", 0.5066, 0.4957, 0.0926], ["In", 0.7576, 0.745, 0.0922], ["P", 0.1289, 0.3801, 0.0502], ["P", 0.3908, 0.129, 0.0438], ["P", 0.1377, 0.8705, 0.0427], ["P", 0.3869, 0.6235, 0.0469], ["P", 0.6388, 0.3844, 0.0407], ["P", 0.8806, 0.1213, 0.0486], ["P", 0.6385, 0.8742, 0.0464], ["P", 0.8916, 0.6299, 0.0443], ["In", 0.0013, 0.2553, 0.007], ["In", 0.2898, 0.9759, 0.0022], ["In", 0.0237, 0.7387, 0.992], ["In", 0.25, 0.5071, 0.0042], ["In", 0.4882, 0.2833, 0.9981], ["In", 0.7864, 0.9755, 0.0017], ["In", 0.5223, 0.7397, 0.002], ["In", 0.7716, 0.514, 0.9945], ["Zr", 0.4045, 0.7776, 0.5472], ["Zr", 0.9575, 0.1091, 0.7341], ["Zr", 0.3318, 0.0013, 0.6232], ["Zr", 0.2449, 0.9623, 0.7194], ["O", 0.6631, 0.4682, 0.6665], ["Zr", 0.0997, 0.1446, 0.5605], ["O", 0.8952, 0.2572, 0.7022], ["O", 0.0401, 0.6665, 0.6515], ["Zr", 0.103, 0.6355, 0.5308], ["Zr", 0.586, 0.3188, 0.7016], ["Zr", 0.3883, 0.8818, 0.911], ["O", 0.3412, 0.3715, 0.9768], ["O", 0.7791, 0.083, 0.7708], ["O", 0.9093, 0.8735, 0.9748], ["O", 0.9271, 0.2506, 0.789], ["O", 0.608, 0.1107, 0.5035], ["O", 0.8045, 0.6955, 0.6532], ["O", 0.9926, 0.749, 0.5553], ["Zr", 0.5307, 0.7008, 0.7551], ["O", 0.1992, 0.6284, 0.5883], ["O", 0.1549, 0.0587, 0.8493], ["O", 0.1968, 0.1606, 0.5131], ["O", 0.8882, 0.0429, 0.6799], ["O", 0.5328, 0.5889, 0.81], ["O", 0.6247, 0.3683, 0.8158], ["O", 0.1702, 0.0136, 0.5974], ["Zr", 0.8974, 0.4099, 0.5497], ["Zr", 0.7163, 0.6684, 0.91], ["O", 0.2767, 0.3395, 0.6967], ["Zr", 0.9279, 0.3973, 0.9105], ["Zr", 0.217, 0.6557, 0.7803], ["Zr", 0.0436, 0.9723, 0.6474], ["Zr", 0.9086, 0.6694, 0.6033], ["Zr", 0.7071, 0.535, 0.8169], ["Zr", 0.6232, 0.3372, 0.8781], ["O", 0.214, 0.8356, 0.7825], ["O", 0.0262, 0.1517, 0.631], ["Zr", 0.1945, 0.3207, 0.7547], ["O", 0.0588, 0.4921, 0.8951], ["O", 0.5885, 0.7248, 0.6947], ["O", 0.0876, 0.4014, 0.6517], ["Zr", 0.3061, 0.1461, 0.8205], ["O", 0.2453, 0.7903, 0.8898], ["O", 0.1545, 0.6208, 0.97], ["Zr", 0.0517, 0.5369, 0.6925], ["Zr", 0.5077, 0.96, 0.8252], ["O", 0.1833, 0.4776, 0.5282], ["O", 0.6437, 0.6455, 0.9701], ["O", 0.1033, 0.2025, 0.7207], ["O", 0.543, 0.7352, 0.5911], ["O", 0.2203, 0.5738, 0.6873], ["O", 0.336, 0.8245, 0.6051], ["O", 0.4769, 0.448, 0.7277], ["Zr", 0.2216, 0.7061, 0.6411], ["O", 0.3428, 0.9552, 0.8486], ["O", 0.5075, 0.8478, 0.7793], ["O", 0.4769, 0.9266, 0.5275], ["Zr", 0.012, 0.1672, 0.8339], ["O", 0.1519, 0.242, 0.8103], ["O", 0.9364, 0.8824, 0.615], ["O", 0.315, 0.5343, 0.9125], ["O", 0.7714, 0.7501, 0.5687], ["O", 0.9556, 0.5263, 0.5083], ["O", 0.7776, 0.5231, 0.5842], ["Zr", 0.1636, 0.2454, 0.6599], ["Zr", 0.1524, 0.6296, 0.9028], ["O", 0.8725, 0.5103, 0.7962], ["O", 0.4844, 0.3457, 0.6473], ["O", 0.9824, 0.8425, 0.8439], ["O", 0.4723, 0.6353, 0.5245], ["O", 0.2837, 0.065, 0.7673], ["O", 0.8598, 0.7974, 0.7776], ["O", 0.5532, 0.1918, 0.7396], ["Zr", 0.4196, 0.3086, 0.5834], ["O", 0.2452, 0.4805, 0.7716], ["O", 0.7952, 0.6554, 0.8493], ["O", 0.9881, 0.0324, 0.7921], ["O", 0.8673, 0.0223, 0.8685], ["O", 0.0056, 0.5304, 0.5847], ["O", 0.5309, 0.9681, 0.892], ["Zr", 0.3702, 0.4813, 0.6711], ["O", 0.353, 0.2987, 0.7899], ["O", 0.3933, 0.6523, 0.6547], ["O", 0.0365, 0.3093, 0.5602], ["O", 0.0714, 0.9711, 0.9151], ["O", 0.8289, 0.5578, 0.934], ["O", 0.0199, 0.7312, 0.9224], ["Zr", 0.4914, 0.7982, 0.647], ["O", 0.4932, 0.7396, 0.899], ["O", 0.6688, 0.1786, 0.8624], ["O", 0.6795, 0.6176, 0.4977], ["O", 0.4009, 0.3529, 0.5175], ["Zr", 0.8477, 0.1911, 0.6491], ["O", 0.7329, 0.0117, 0.5768], ["O", 0.9012, 0.3664, 0.9717], ["O", 0.382, 0.9013, 0.6843], ["O", 0.6863, 0.2384, 0.6587], ["Zr", 0.573, 0.064, 0.5677], ["O", 0.5853, 0.2384, 0.5803], ["O", 0.3753, 0.647, 0.7511], ["O", 0.7173, 0.335, 0.7469], ["O", 0.074, 0.9853, 0.7142], ["O", 0.4026, 0.1296, 0.5872], ["Zr", 0.6564, 0.1993, 0.7867], ["O", 0.4478, 0.4101, 0.8616], ["O", 0.8787, 0.5158, 0.706], ["Zr", 0.3566, 0.36, 0.9124], ["Zr", 0.8863, 0.3849, 0.7505], ["Zr", 0.1589, 0.1142, 0.9185], ["Zr", 0.9351, 0.8779, 0.9083], ["O", 0.5117, 0.9597, 0.6179], ["Zr", 0.7314, 0.6036, 0.6933], ["Zr", 0.6716, 0.3759, 0.6096], ["O", 0.0543, 0.4151, 0.7416], ["O", 0.2273, 0.2618, 0.5991], ["Zr", 0.6995, 0.0231, 0.8928], ["O", 0.6793, 0.9475, 0.8303], ["O", 0.6898, 0.6132, 0.7583], ["Zr", 0.9476, 0.679, 0.8055], ["O", 0.5621, 0.4648, 0.5739], ["O", 0.7944, 0.3234, 0.5153], ["O", 0.6205, 0.5384, 0.8817], ["O", 0.7864, 0.3849, 0.8774], ["O", 0.3243, 0.5996, 0.8301], ["O", 0.282, 0.2242, 0.8881], ["Zr", 0.158, 0.4342, 0.586], ["O", 0.2576, 0.0879, 0.6723], ["O", 0.8476, 0.8724, 0.4935], ["Zr", 0.8423, 0.9445, 0.8076], ["O", 0.325, 0.4457, 0.6113], ["O", 0.2945, 0.0172, 0.9382], ["O", 0.1731, 0.8622, 0.6633], ["O", 0.0105, 0.2402, 0.8922], ["O", 0.1207, 0.1689, 0.9736], ["O", 0.4058, 0.8519, 0.9746], ["O", 0.1125, 0.677, 0.8356], ["O", 0.5181, 0.3043, 0.9313], ["O", 0.0573, 0.6436, 0.7552], ["Zr", 0.8539, 0.9004, 0.5585], ["Zr", 0.1655, 0.8795, 0.8413], ["Zr", 0.4473, 0.5952, 0.8721], ["O", 0.1066, 0.6504, 0.4668], ["Zr", 0.6427, 0.6216, 0.5578], ["O", 0.7252, 0.0604, 0.951], ["O", 0.7585, 0.8383, 0.9076], ["O", 0.9786, 0.033, 0.5352], ["Zr", 0.408, 0.4621, 0.7881], ["O", 0.4892, 0.122, 0.8148], ["O", 0.8327, 0.312, 0.6037], ["O", 0.2549, 0.7582, 0.5181]]}, "structure_after_r2scan": {"lattice_angstrom": [[11.81, 0.0, 0.0], [0.0, 11.81, 0.0], [0.0, 0.0, 31.836]], "sites_fractional": [["In", 0.9675, 0.9828, 0.4689], ["In", 0.2316, 0.3144, 0.4872], ["In", 0.9961, 0.5094, 0.4436], ["In", 0.2402, 0.7374, 0.4505], ["In", 0.4946, 0.0001, 0.4646], ["In", 0.7063, 0.2181, 0.471], ["In", 0.4962, 0.4688, 0.4951], ["In", 0.753, 0.7418, 0.4606], ["P", 0.1318, 0.3654, 0.4172], ["P", 0.3606, 0.1337, 0.4261], ["P", 0.1171, 0.8905, 0.4191], ["P", 0.3868, 0.6079, 0.4212], ["P", 0.6023, 0.3715, 0.4281], ["P", 0.8597, 0.1232, 0.4224], ["P", 0.6164, 0.8691, 0.419], ["P", 0.8606, 0.631, 0.4063], ["In", 0.9945, 0.2411, 0.3734], ["In", 0.255, 0.0096, 0.3736], ["In", 0.0045, 0.757, 0.3701], ["In", 0.2546, 0.5015, 0.372], ["In", 0.4894, 0.2434, 0.3757], ["In", 0.7444, 0.9951, 0.3725], ["In", 0.4939, 0.7422, 0.3722], ["In", 0.7311, 0.4861, 0.3731], ["P", 0.125, 0.125, 0.3246], ["P", 0.375, 0.375, 0.3246], ["P", 0.125, 0.625, 0.3246], ["P", 0.375, 0.875, 0.3246], ["P", 0.625, 0.125, 0.3246], ["P", 0.875, 0.375, 0.3246], ["P", 0.625, 0.625, 0.3246], ["P", 0.875, 0.875, 0.3246], ["In", 0.0, 0.0, 0.2782], ["In", 0.25, 0.25, 0.2782], ["In", 0.0, 0.5, 0.2782], ["In", 0.25, 0.75, 0.2782], ["In", 0.5, 0.0, 0.2782], ["In", 0.75, 0.25, 0.2782], ["In", 0.5, 0.5, 0.2782], ["In", 0.75, 0.75, 0.2782], ["P", 0.125, 0.375, 0.2318], ["P", 0.375, 0.125, 0.2318], ["P", 0.125, 0.875, 0.2318], ["P", 0.375, 0.625, 0.2318], ["P", 0.625, 0.375, 0.2318], ["P", 0.875, 0.125, 0.2318], ["P", 0.625, 0.875, 0.2318], ["P", 0.875, 0.625, 0.2318], ["In", 0.0, 0.25, 0.1855], ["In", 0.25, 0.0, 0.1855], ["In", 0.0, 0.75, 0.1855], ["In", 0.25, 0.5, 0.1855], ["In", 0.5, 0.25, 0.1855], ["In", 0.75, 0.0, 0.1855], ["In", 0.5, 0.75, 0.1855], ["In", 0.75, 0.5, 0.1855], ["P", 0.125, 0.125, 0.1391], ["P", 0.375, 0.375, 0.1391], ["P", 0.125, 0.625, 0.1391], ["P", 0.375, 0.875, 0.1391], ["P", 0.625, 0.125, 0.1391], ["P", 0.875, 0.375, 0.1391], ["P", 0.625, 0.625, 0.1391], ["P", 0.875, 0.875, 0.1391], ["In", 0.006, 0.9974, 0.091], ["In", 0.2516, 0.2469, 0.0914], ["In", 0.9974, 0.5022, 0.0935], ["In", 0.2522, 0.7477, 0.0926], ["In", 0.5041, 0.0004, 0.0922], ["In", 0.7518, 0.2484, 0.0899], ["In", 0.5063, 0.4952, 0.0918], ["In", 0.7553, 0.7463, 0.0918], ["P", 0.1228, 0.3786, 0.049], ["P", 0.3859, 0.1277, 0.0413], ["P", 0.1321, 0.8679, 0.0418], ["P", 0.3817, 0.6231, 0.0465], ["P", 0.6364, 0.384, 0.0382], ["P", 0.8843, 0.1257, 0.0435], ["P", 0.6342, 0.8773, 0.0462], ["P", 0.8844, 0.6266, 0.0428], ["In", 0.9971, 0.2674, 0.9991], ["In", 0.2913, 0.9649, 0.0025], ["In", 0.0149, 0.7377, 0.9916], ["In", 0.2431, 0.5069, 0.004], ["In", 0.4835, 0.2838, 0.9961], ["In", 0.781, 0.9766, 0.0002], ["In", 0.5192, 0.7396, 0.0032], ["In", 0.7656, 0.5161, 0.99], ["Zr", 0.3983, 0.7675, 0.5453], ["Zr", 0.9405, 0.0963, 0.7324], ["Zr", 0.3163, 0.9839, 0.6228], ["Zr", 0.229, 0.9431, 0.7192], ["O", 0.6541, 0.4585, 0.6629], ["Zr", 0.0877, 0.1364, 0.5602], ["O", 0.8808, 0.2472, 0.7004], ["O", 0.0308, 0.653, 0.6492], ["Zr", 0.0947, 0.6233, 0.5288], ["Zr", 0.5777, 0.3103, 0.6994], ["Zr", 0.3783, 0.8733, 0.9088], ["O", 0.3403, 0.3776, 0.9755], ["O", 0.7672, 0.0691, 0.7671], ["O", 0.8853, 0.8554, 0.9734], ["O", 0.9141, 0.2344, 0.7867], ["O", 0.5988, 0.1011, 0.5025], ["O", 0.7962, 0.685, 0.6513], ["O", 0.9869, 0.7372, 0.5513], ["Zr", 0.5183, 0.6856, 0.7529], ["O", 0.1917, 0.6103, 0.5863], ["O", 0.1327, 0.0385, 0.8524], ["O", 0.1755, 0.1636, 0.5107], ["O", 0.8754, 0.0331, 0.6765], ["O", 0.5187, 0.5775, 0.8077], ["O", 0.5841, 0.3557, 0.8111], ["O", 0.157, 0.0011, 0.5953], ["Zr", 0.8857, 0.404, 0.5483], ["Zr", 0.6906, 0.6714, 0.9059], ["O", 0.2635, 0.3231, 0.6957], ["Zr", 0.904, 0.4037, 0.9021], ["Zr", 0.2094, 0.6362, 0.775], ["Zr", 0.0318, 0.9626, 0.6458], ["Zr", 0.9014, 0.665, 0.6015], ["Zr", 0.6945, 0.5229, 0.8157], ["Zr", 0.5985, 0.333, 0.8739], ["O", 0.2016, 0.8233, 0.7758], ["O", 0.0131, 0.1416, 0.6284], ["Zr", 0.181, 0.3045, 0.7548], ["O", 0.0309, 0.5051, 0.8869], ["O", 0.5774, 0.7106, 0.6924], ["O", 0.0745, 0.3901, 0.6506], ["Zr", 0.2894, 0.1274, 0.8201], ["O", 0.241, 0.7767, 0.8852], ["O", 0.1413, 0.613, 0.9679], ["Zr", 0.0373, 0.5256, 0.692], ["Zr", 0.4956, 0.9452, 0.8224], ["O", 0.1773, 0.4539, 0.5264], ["O", 0.6327, 0.6487, 0.967], ["O", 0.088, 0.1904, 0.719], ["O", 0.5342, 0.7248, 0.5901], ["O", 0.2067, 0.5641, 0.6867], ["O", 0.3236, 0.8093, 0.6033], ["O", 0.4652, 0.436, 0.7267], ["Zr", 0.2102, 0.6928, 0.639], ["O", 0.3278, 0.9454, 0.8452], ["O", 0.5001, 0.8341, 0.7768], ["O", 0.466, 0.918, 0.525], ["Zr", 0.9906, 0.1504, 0.834], ["O", 0.1362, 0.2191, 0.8086], ["O", 0.9295, 0.8681, 0.6122], ["O", 0.2945, 0.5269, 0.9089], ["O", 0.7655, 0.7477, 0.5666], ["O", 0.9521, 0.5126, 0.5054], ["O", 0.7715, 0.5196, 0.5825], ["Zr", 0.1506, 0.2308, 0.6604], ["Zr", 0.1387, 0.6273, 0.9022], ["O", 0.8618, 0.5018, 0.7947], ["O", 0.4767, 0.3407, 0.6447], ["O", 0.9703, 0.8382, 0.8444], ["O", 0.473, 0.6324, 0.5204], ["O", 0.2638, 0.051, 0.7658], ["O", 0.8541, 0.7847, 0.7756], ["O", 0.5434, 0.1791, 0.735], ["Zr", 0.3978, 0.2875, 0.5851], ["O", 0.2434, 0.4637, 0.7662], ["O", 0.7721, 0.6507, 0.8452], ["O", 0.9748, 0.0167, 0.7889], ["O", 0.8546, 0.0243, 0.8635], ["O", 0.9971, 0.5237, 0.5819], ["O", 0.5164, 0.9642, 0.8896], ["Zr", 0.3555, 0.4703, 0.6722], ["O", 0.3381, 0.2792, 0.7899], ["O", 0.3811, 0.6373, 0.6522], ["O", 0.0232, 0.3022, 0.5602], ["O", 0.0186, 0.0076, 0.927], ["O", 0.8069, 0.5596, 0.9275], ["O", 0.0227, 0.7454, 0.922], ["Zr", 0.4794, 0.7852, 0.6459], ["O", 0.4872, 0.7348, 0.893], ["O", 0.6527, 0.1755, 0.8588], ["O", 0.6854, 0.6157, 0.4964], ["O", 0.3858, 0.3384, 0.5221], ["Zr", 0.8344, 0.1821, 0.6468], ["O", 0.7217, 0.006, 0.5753], ["O", 0.8882, 0.3727, 0.9644], ["O", 0.3674, 0.8885, 0.6823], ["O", 0.6728, 0.228, 0.6561], ["Zr", 0.5588, 0.0527, 0.5663], ["O", 0.5673, 0.2273, 0.5789], ["O", 0.3596, 0.6498, 0.7443], ["O", 0.7051, 0.3231, 0.7473], ["O", 0.0592, 0.9728, 0.7117], ["O", 0.3858, 0.1129, 0.5861], ["Zr", 0.6398, 0.1836, 0.7841], ["O", 0.4256, 0.4027, 0.8611], ["O", 0.8666, 0.5004, 0.7042], ["Zr", 0.3359, 0.3498, 0.9122], ["Zr", 0.8749, 0.3715, 0.75], ["Zr", 0.1493, 0.1068, 0.9179], ["Zr", 0.9203, 0.8816, 0.9089], ["O", 0.4975, 0.9454, 0.6157], ["Zr", 0.7213, 0.5925, 0.691], ["Zr", 0.6562, 0.3662, 0.6059], ["O", 0.0429, 0.4012, 0.7407], ["O", 0.2129, 0.2491, 0.5982], ["Zr", 0.6856, 0.0217, 0.8894], ["O", 0.6661, 0.9437, 0.8275], ["O", 0.6773, 0.5956, 0.7554], ["Zr", 0.9373, 0.6666, 0.8046], ["O", 0.5659, 0.455, 0.5616], ["O", 0.7853, 0.3171, 0.5131], ["O", 0.5975, 0.5312, 0.8799], ["O", 0.7608, 0.3917, 0.8663], ["O", 0.3127, 0.5833, 0.8245], ["O", 0.2735, 0.2103, 0.8843], ["Zr", 0.1431, 0.4236, 0.5876], ["O", 0.2397, 0.0734, 0.6704], ["O", 0.8412, 0.8708, 0.4918], ["Zr", 0.831, 0.9321, 0.8059], ["O", 0.3085, 0.4304, 0.6129], ["O", 0.2717, 0.9992, 0.9376], ["O", 0.161, 0.8496, 0.6606], ["O", 0.9783, 0.252, 0.8843], ["O", 0.1291, 0.2206, 0.9606], ["O", 0.4023, 0.8453, 0.9716], ["O", 0.1062, 0.6781, 0.831], ["O", 0.5001, 0.2943, 0.9277], ["O", 0.0443, 0.6272, 0.7531], ["Zr", 0.8447, 0.8987, 0.5567], ["Zr", 0.1552, 0.8607, 0.8352], ["Zr", 0.428, 0.5876, 0.8694], ["O", 0.103, 0.6379, 0.4651], ["Zr", 0.6426, 0.6216, 0.5552], ["O", 0.7203, 0.0528, 0.9472], ["O", 0.7474, 0.8387, 0.9019], ["O", 0.9682, 0.0262, 0.5341], ["Zr", 0.4034, 0.4366, 0.789], ["O", 0.4767, 0.1051, 0.8098], ["O", 0.8151, 0.3028, 0.601], ["O", 0.2486, 0.7425, 0.517]]}, "definitions": "The barrier for holes is the channel's valence edge less the insulator's, and that for electrons is the insulator's conduction edge less the channel's. By our own rule, the glass's valence edge passes over one filled level for every 20 anions, which in oxides usually puts it 0.2 to 0.7 eV under the highest, and with nitrogen can put it further. Its conduction edge passes over up to as many empty levels that are spread over fewer than ten atoms.", "run_times": ["r²SCAN and HSE06 on the channel's crystal in our DFT code (8 atoms): 28 s on 16 vCPUs (AMD EPYC).", "melt, quench and vibrations of the glass with PET-MAD, 6 runs (99 atoms): 888 to 1,535 s each on 4 vCPUs (AMD EPYC, Intel Xeon).", "r²SCAN relaxation of the glass in our DFT code, 6 runs (99 atoms): 70 to 394 s each on 16 vCPUs (AMD EPYC, Intel Xeon).", "levels of the glass in our DFT code, once with HSE06 and twice with dielectric-dependent PBE0, 6 runs (99 atoms): 195 to 486 s each on 16 vCPUs (AMD EPYC, Intel Xeon).", "melt and quench of the insulator on the channel with PET-MAD, 10 runs (238 atoms): 1,164 to 1,743 s each on 16 vCPUs (AMD EPYC).", "r²SCAN relaxation of the stack in our DFT code, 10 runs (238 atoms): 223 to 431 s each on 16 vCPUs (AMD EPYC, Intel Xeon)."]}